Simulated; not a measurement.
{"formula": "C15H10ClNO", "space_group": "P-1", "property": "band gap", "method": {"name": "HSE06, without phonons or spin–orbit coupling, but for the values that name the coupling", "program": "dft", "known_error": "In our tests on crystals of molecules or rare-gas atoms, HSE06's gap was 2 to 4.6 eV narrower than our G₀W₀'s and 3.8 narrower than one measured band gap, though 0.3 above one edge of absorption."}, "notes": ["Coordinates of k are in the reciprocal axes of the conventional cell."], "structure": {"cell": {"a": 5.669, "b": 7.025, "c": 14.404, "alpha": 79.02, "beta": 82.17, "gamma": 89.86}, "sites": [["C", "2i", 0.0145, 0.0031, 0.3107], ["C", "2i", 0.0342, 0.9005, 0.8539], ["C", "2i", 0.1031, 0.0973, 0.2191], ["C", "2i", 0.1775, 0.6009, 0.2027], ["C", "2i", 0.1841, 0.5164, 0.2978], ["C", "2i", 0.1995, 0.2595, 0.4957], ["C", "2i", 0.2108, 0.0877, 0.6706], ["C", "2i", 0.2577, 0.9908, 0.8373], ["C", "2i", 0.3034, 0.1834, 0.5742], ["C", "2i", 0.3452, 0.0844, 0.7454], ["C", "2i", 0.3726, 0.5902, 0.1341], ["C", "2i", 0.3882, 0.4221, 0.3252], ["C", "2i", 0.3946, 0.3291, 0.4247], ["C", "2i", 0.4156, 0.5869, 0.7439], ["C", "2i", 0.4244, 0.5044, 0.8389], ["H", "2i", 0.0122, 0.2663, 0.4888], ["H", "2i", 0.0189, 0.6746, 0.1824], ["H", "2i", 0.0306, 0.5231, 0.351], ["H", "2i", 0.1199, 0.0021, 0.3682], ["H", "2i", 0.2755, 0.1708, 0.2045], ["H", "2i", 0.2589, 0.6624, 0.7229], ["H", "2i", 0.2729, 0.5165, 0.892], ["H", "2i", 0.3614, 0.9885, 0.8953], ["H", "2i", 0.3654, 0.6538, 0.0598], ["H", "2i", 0.5181, 0.1572, 0.7318], ["O", "2i", 0.4573, 0.7942, 0.4472], ["N", "2i", 0.4, 0.7022, 0.5422], ["Cl", "2i", 0.0774, 0.2209, 0.032]], "relaxed_in": "r²SCAN+rVV10", "starting_structure": "a measured one from the Crystallography Open Database"}, "values": {"band_gap_eV": 4.01, "gap_type": "direct", "valence_top_at": "zone-boundary point k = (0.5, −0.5, 0)", "conduction_bottom_at": "zone-boundary point k = (0.5, −0.5, 0)", "least_direct_gap_eV": 4.01, "band_gap_with_spin_orbit_eV": 4.01}, "ground_state": {"method": "r²SCAN+rVV10", "program": "dft", "energy_above_hull_meV_per_atom": 298, "band_gap_eV": 3.29, "magnetic_order": "none"}, "notes_on_the_results": {"notes": ["The conduction bands are as low at a point near k = (−0.39, 0.39, 0.03), to within 0.01 eV.", "Spin–orbit coupling doesn't change the gap in r²SCAN on this structure, and so is taken not to change HSE06's."]}, "run_times": {"this_property": ["HSE06 single point with band energies (56 atoms, 12 k-points, bands at 7 k-points): 70 s on 16 vCPUs (Intel Xeon).", "r²SCAN single point, 2 runs (56 atoms): 9 s (24 k-points) and 31 s (80 k-points) on 16 vCPUs (Intel Xeon).", "r²SCAN single point with band energies, 3 runs (56 atoms, 24 k-points): from 21 s (bands at 30 k-points) to 42 s (bands at 110 k-points) on 16 vCPUs (Intel Xeon), summing to 89 s.", "r²SCAN+SOC single point with band energies (56 atoms, 24 k-points, with a search for the band edges over many further k-points): 19 s on 16 vCPUs (AMD EPYC).", "Together these used 58 vCPU-minutes.", "Of these, the runs added for a study of the band edges with spin–orbit coupling (methods run: r²SCAN, r²SCAN+SOC) used 39 vCPU-minutes.", "A calculation may also rest on runs that weren't added for it."]}}